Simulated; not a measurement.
{"formula": "Cu3NiBr8", "space_group": "C2/m", "property": "refractive index and optical absorption", "method": {"name": "r²SCAN+U+rVV10 by independent particles, moved to HSE06's gap, without excitons, local fields, phonons or spin–orbit coupling", "program": "dft", "known_error": "We have no test on magnets, and in our tests on 54 other crystals with direct gaps over 1.2 eV, it missed the refractive index measured below the gap by 3% on average."}, "notes": ["HSE06 can hold up moments and open a false gap in a compound that is really a metal, as many with one d electron or a mixed valence are.", "The onsets share the error of HSE06's gap. In our tests on 44 magnetic insulators of 3d metals, HSE06 missed the measured gap, mostly an edge of absorption, by 0.7 eV on average, and was usually too wide.", "The remaining notes are on the crystal's structure and ground state.", "r²SCAN binds monovalent Cu in halides too weakly against divalent Cu and the metal, by 0.3 to 0.5 eV for each Cu atom in our tests against measurement. So it makes the real CuCl, CuBr and CuI unstable, and halides with less Cu too stable.", "r²SCAN+U+rVV10 can choose the wrong magnetic order, or give one to a crystal that really has none."], "caution": "Some of these results are doubtful; see the notes after them.", "structure": {"cell": {"a": 13.611, "b": 7.047, "c": 7.176, "beta": 122.03}, "sites": [["Cu", "2a", 0, 0, 0], ["Cu", "4e", 0.25, 0.25, 0], ["Ni", "2b", 0, 0.5, 0], ["Br", "4i", 0.2585, 0, 0.2397], ["Br", "4i", 0.2654, 0, 0.7764], ["Br", "8j", 0.0052, 0.2435, 0.2447]], "relaxed_in": "r²SCAN+U+rVV10 (U = 2.4 eV on Ni)", "starting_structure": "a calculated one from the Alexandria database"}, "values": {"refractive_index_at_long_wavelengths": 2.36, "electronic_permittivity": 5.55, "refractive_index_at_589_nm": 3.17, "refractive_index_at_589_nm_by_polarisation": {"nearly perpendicular to the bc plane": 2.26, "at 5° from c": 3.12, "at 3° from b": 3.92}, "birefringence_at_long_wavelengths": 0.645, "birefringence_at_589_nm": 1.667, "abbe_number": null, "onset_of_direct_absorption_at_1_per_μm_eV": 1.8, "onset_above_band_gap_eV": 0.04, "onset_of_direct_absorption_at_10_per_μm_eV": 2.21, "direct_absorption_at_589_nm_per_μm": 5.6, "efficiency_of_an_ideal_solar_cell_0.5_μm_thick_by_direct_absorption_percent": 25.6}, "ground_state": {"method": "r²SCAN+U+rVV10", "program": "dft", "energy_above_hull_meV_per_atom": 16, "magnetic_order": "antiferromagnetic"}, "notes_on_the_results": {"notes": ["Every transition is moved up by 1.26 eV, which makes the least direct gap 1.76 eV, as in HSE06. That is also its band gap.", "The transition across r²SCAN+U+rVV10's least direct gap is forbidden or nearly so: its Kane energy 2|p|²/m is under 0.01 eV. No transition at that point up to 3.0 eV higher has a mean Kane energy of 1 eV.", "Some polarisation reaches 1 per μm at 1.77 eV, and at 1.96 eV all of them do, a spread of 0.19 eV. The first polarisation lies at 35° from b and the last at 23° from a, 71° apart.", "Up to 9 eV, the mean ε₂, smoothed by 0.1 eV, has peaks of 7.7 at 2.4 eV, 3.5 at 3.8 eV, 2.1 at 4.9 eV and 7.2 at 8.7 eV.", "Light of 589 nm lies above the direct gap, so the index there is the real part of a complex one, which we haven't tested and which can change fast with the wavelength. The mean index doesn't rise from 656 nm to 486, where it is 2.82 and 2.01, so it has no Abbe number.", "Sunlight (AM1.5G) offers 20.7 mA/cm² above the band gap of 1.76 eV, of which a film 500 nm thick on a mirror, with no reflection at its front, absorbs 19.0. With only the radiative loss of a perfect absorber with that gap, a film's efficiency would be 25.6%. That is as uncertain as the absorption near the edge.", "The shift exceeds the gap that it corrects, so the strength of the absorption near the edge is uncertain. Where that absorption is strong, the index is uncertain too, even at long wavelengths. In a magnet one shift for all transitions is crude, and those within an ion's own shell, which colour many such crystals, are missing. Its magnetic order, with its orbitals, has less symmetry than the given structure, and so adds to any difference between polarisations. Domains, or warmth, would average that part out. Local fields would lower the index and the absorption most for light polarised perpendicular to its layers. In our tests on four layered semiconductors, that index less the one within the layers was 0.2 to 0.6 too high, so a large birefringence may be half the real one, and a small one many times too small or of the wrong sign.", "The remaining notes are on the crystal's structure and ground state.", "In its magnetic order, a distortion shifts atoms by up to 0.01 Å, which is averaged out in the structure that is given.", "The crystal has moments on Cu, which has no U, and in our tests on such compounds the gap in r²SCAN+U+rVV10 was typically a third of HSE06's."]}, "run_times": {"this_property": ["HSE06 single point with band energies (24 atoms, 12 k-points, bands at 7 k-points, spin-polarised): 1.8 min on 16 vCPUs (AMD EPYC).", "r²SCAN+U+rVV10 single point with independent-particle optics (24 atoms, 64 k-points, 248 bands, k·p interpolation between the k-points, spin-polarised): 7.0 min on 16 vCPUs (Intel Xeon).", "r²SCAN+U+rVV10 single point with independent-particle optics (24 atoms, 64 k-points, 1 k-point for the optics, 46 empty bands, spin-polarised): 5.1 min on 16 vCPUs (Intel Xeon).", "Together these used 3.7 vCPU-hours."]}}